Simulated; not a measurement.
{"formula": "Sr6SeS5", "space_group": "C2/m", "property": "point defect", "of": {"defect": "S vacancy", "site": ["S", "4g", 0, 0.3333, 0]}, "method": {"name": "DD-RSH-CAM supercell at one k-point, with the atoms held where r²SCAN+rVV10 left them after a search in PBEsol, and corrected for its size", "program": "VASP 6.6.1, with our DFT code for the band gap and the permittivities, and pydefect 0.10.1 for the correction", "known_error": "Seven anion vacancies' levels were 0.2 eV from measured ones on average."}, "notes": ["The remaining notes are on the crystal's structure and ground state.", "The gap in r²SCAN+rVV10 is typically 20 to 30% too narrow, by our tests."], "caution": "Some of these results are doubtful; see the notes after them.", "values": {"host_band_gap_eV": 4.15, "stable_charges": [2, 1, 0], "further_charges_may_be_stable": true, "transition_levels": [{"charges": "+2/+1", "above_valence_band_eV": 2.19, "below_conduction_band_eV": 1.96}, {"charges": "+1/0", "above_valence_band_eV": 3.36, "below_conduction_band_eV": 0.79}]}, "structure": {"cell": {"a": 7.416, "b": 12.844, "c": 7.414, "beta": 109.48}, "sites": [["Sr", "4i", 0.2543, 0, 0.7466], ["Sr", "8j", 0.2464, 0.3306, 0.7477], ["Se", "2a", 0, 0, 0], ["S", "2d", 0, 0.5, 0.5], ["S", "4g", 0, 0.3333, 0], ["S", "4h", 0, 0.1659, 0.5]], "relaxed_in": "r²SCAN+rVV10", "starting_structure": "a calculated one from the Alexandria database"}, "ground_state": {"method": "r²SCAN+rVV10", "program": "our DFT code", "energy_above_hull_meV_per_atom": 4, "magnetic_order": "none"}, "notes_on_the_results": {"notes": ["Charges from +2 to 0 were calculated, in a supercell of 48 atoms whose images lie 11.3 Å apart. There, at one mean-value k-point, away from Γ, VASP relaxed eight defect structures with PBEsol, and then, with r²SCAN+rVV10, the best at each charge that the defect held. A relaxation stops, often at its first step in the second functional, once it is predicted to gain under 4 meV more in the first or 8 meV in the second, and that gain is counted. One that runs out of steps may have up to 50 meV left. The size correction (after Kumagai and Oba) uses a static permittivity of 10.3. Of three sites it is on the one that is lowest at a charge of +2, by 0.09 and 0.10 eV in PBEsol. Its other charges were started only there, and on another site its levels may differ.", "VASP then ran DD-RSH-CAM on three of the defect's structures and on the perfect cell, with the atoms held. Those are the states that were stable in r²SCAN or might become so, and the hybrid hasn't tested any other charge. The valence-band top is the perfect cell's highest level, moved by r²SCAN's step from its k-point to the true top, and the gap of 4.1 eV is DD-RSH-CAM's by our DFT code. DD-RSH-CAM's share of exact exchange falls from 100% at short range to 23% at long range, which is the inverse of the crystal's electronic permittivity, and is half way between at 0.4 Å.", "As the Fermi level rises through the gap, the defect's charge goes from +2 to +1, then 0. (+2/+1) lies 2.19 eV above the valence-band top and 1.96 eV below the conduction-band bottom. (+1/0) lies 3.36 eV above the valence-band top and 0.79 eV below the conduction-band bottom. No negative state was found to be stable in the gap.", "Counting from the valence-band top, the study from r²SCAN+rVV10's energies, in HSE06's gap of 3.4 eV, has (+2/+1) at 1.57 eV; (+1/0) at 2.86 eV. That puts (+2/+1) 1.78 eV and (+1/0) 0.50 eV below HSE06's conduction-band bottom.", "At a charge of +2, its 6 nearest Sr (at first 3.02 Å away) move about 0.25 Å outwards. At a charge of +1, with one unpaired electron and 65% of the atoms' spin on six Sr, its 6 nearest Sr (at first 3.02 Å away) move about 0.1 Å outwards. At a charge of 0, its 6 nearest Sr (at first 3.02 Å away) move by under 0.05 Å on average.", "No run was made at a negative charge, since the search stops where PBEsol shows no level of the defect's own for more electrons, so such a state isn't ruled out."]}, "run_times": {"this_property": ["Our DFT code, r²SCAN DFPT permittivity and Born charges with their ground state (12 atoms, 3×3×3 k-mesh, further k-points of its own for the field's response): 16 s on 16 vCPUs (AMD EPYC).", "Our DFT code, RPA@r²SCAN dielectric matrix at one q-point with its ground state (12 atoms, 3 k-points, 1,389 empty bands, 150 eV screening cutoff): 30 s on 16 vCPUs (AMD EPYC).", "Our DFT code, DD-RSH-CAM single point (12 atoms, 3×3×3 k-mesh): 49 s on 16 vCPUs (AMD EPYC).", "Our DFT code, DD-RSH-CAM's screened stand-in single point with band energies, 2 runs (12 atoms, 3×3×3 k-mesh): 56 s (bands at 1 k-point) and 62 s (bands at 3 k-points) on 16 vCPUs (AMD EPYC).", "Our DFT code, r²SCAN single point, 2 runs (12 atoms): 9 s (3×3×3 k-mesh) and 21 s (5×5×5 k-mesh) on 4 vCPUs (AMD EPYC).", "Our DFT code, r²SCAN single point with band energies (12 atoms, 3×3×3 k-mesh, bands at 77 k-points): 9 s on 16 vCPUs (AMD EPYC).", "Our DFT code, r²SCAN single point with band energies, 2 runs (12 atoms, 3×3×3 k-mesh): 11 s (bands at 17 k-points) and 13 s (bands at 18 k-points) on 4 vCPUs (AMD EPYC).", "Our DFT code, HSE06 single point with band energies, 2 runs (12 atoms, 3×3×3 k-mesh): 45 s (bands at 3 k-points) and 54 s (bands at 1 k-point) on 16 vCPUs (AMD EPYC).", "Our DFT code, r²SCAN single point with band energies (12 atoms, 4×4×4 k-mesh, bands at 4 k-points): 11 s on 4 vCPUs (AMD EPYC).", "Our DFT code, r²SCAN DFPT Γ-point phonons, permittivity and Born charges with their ground state (12 atoms, 3×3×3 k-mesh, further k-points of its own for the field's response): 36 s on 16 vCPUs (AMD EPYC).", "pydefect, finite-size charge corrections, 10 runs: 2 to 3 s each on 4 vCPUs, summing to 21 s.", "Its runs, timed or not, include those on the perfect crystal, and the semilocal search for the defect's structures."]}}